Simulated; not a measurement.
{"material": "amorphous Ge₉Se₆₇S₂₄", "nominal_atomic_percent": {"Ge": 9.0, "S": 24.0, "Se": 67.0}, "how_its_cells_were_made": "A learned potential (a NEP) cooled 6 melts of about 100 atoms (starting temperature 1200 K) at 0.7 K/ps, under 0.3 GPa, and another, PET-MAD, annealed them. VASP, in r²SCAN+rVV10 without spin, then relaxed each glass's atoms and volume at 0 K. The melts were cooled under a load, which was chosen to bring six trial glasses near their measured densities. So fast a quench leaves more disorder than a real glass has, and the composition may really crystallise or unmix.", "cell": "Number 4 of 6. One cell's values scatter about the glass's.", "atoms_in_the_cell": {"Ge": 9, "S": 24, "Se": 67}, "structure": {"method": "A learned potential's quench, last relaxed in r²SCAN+rVV10 by our DFT code.", "cubic_cell_side_angstrom": 14.571, "positions_angstrom": {"Ge": [[9.89, 2.72, 7.12], [5.3, 4.06, 3.07], [11.31, 1.85, 10.01], [10.06, 11.52, 11.79], [4.64, 5.29, 9.69], [4.77, 8.6, 8.68], [6.36, 1.6, 1.84], [10.58, 6.04, 8.9], [7.98, 14.1, 0.46]], "S": [[4.66, 1.9, 3.24], [5.68, 10.57, 3.28], [6.46, 3.16, 6.21], [7.7, 11.06, 3.42], [14.29, 10.23, 1.41], [0.3, 5.21, 0.14], [12.55, 6.21, 2.57], [10.21, 2.11, 0.76], [7.98, 11.89, 0.14], [0.21, 14.17, 7.41], [6.32, 0.01, 7.74], [8.0, 13.72, 6.92], [9.28, 1.82, 9.08], [7.03, 3.72, 1.69], [5.22, 9.57, 6.7], [7.86, 0.12, 2.62], [14.16, 6.13, 10.15], [7.61, 11.73, 6.91], [3.38, 9.89, 9.91], [11.53, 11.91, 13.43], [3.81, 5.32, 1.99], [9.41, 7.71, 7.85], [9.95, 4.94, 7.03], [2.78, 9.28, 2.85]], "Se": [[6.63, 7.51, 0.54], [3.82, 6.61, 7.87], [10.62, 5.74, 1.68], [10.05, 8.38, 13.6], [2.31, 5.75, 3.57], [1.39, 4.2, 7.66], [3.44, 2.1, 11.01], [8.97, 6.02, 3.41], [7.86, 12.2, 12.51], [10.05, 9.16, 11.34], [12.7, 7.13, 8.84], [6.56, 14.29, 9.95], [5.98, 0.61, 14.3], [0.74, 6.15, 6.46], [9.54, 8.09, 4.27], [5.99, 5.03, 5.15], [4.64, 13.25, 10.76], [1.45, 12.51, 13.37], [12.39, 12.4, 6.41], [1.35, 1.73, 10.07], [4.95, 10.9, 11.1], [8.34, 6.78, 13.66], [6.49, 8.19, 10.3], [2.73, 2.99, 6.21], [1.53, 14.1, 9.13], [0.63, 10.43, 8.05], [6.9, 5.93, 9.86], [2.12, 11.16, 6.23], [1.48, 1.79, 14.1], [8.93, 9.51, 2.47], [8.25, 10.86, 8.87], [13.17, 6.15, 13.68], [10.92, 1.23, 2.65], [1.41, 14.28, 5.54], [14.28, 7.35, 11.98], [4.28, 11.57, 6.92], [12.82, 2.83, 8.46], [0.99, 10.53, 3.23], [3.09, 6.2, 11.22], [10.24, 9.73, 8.23], [10.52, 12.82, 9.81], [13.27, 1.32, 2.5], [13.09, 5.6, 5.96], [12.22, 14.28, 10.58], [4.78, 8.06, 13.83], [9.9, 5.02, 10.98], [2.58, 10.56, 14.13], [1.24, 3.89, 13.17], [14.03, 0.68, 13.56], [9.93, 0.41, 13.95], [4.79, 12.17, 2.08], [0.14, 11.64, 11.64], [11.57, 3.53, 11.71], [3.81, 5.92, 13.41], [8.32, 2.28, 5.38], [12.26, 9.9, 2.14], [12.0, 1.78, 6.54], [3.13, 7.78, 4.42], [13.2, 4.53, 3.87], [13.05, 10.44, 12.77], [4.74, 11.41, 14.41], [13.4, 10.18, 6.67], [13.83, 14.14, 1.04], [11.58, 12.12, 2.72], [10.75, 11.8, 4.89], [4.86, 2.94, 9.32], [1.13, 1.93, 4.83]]}}, "density": {"method": "The volume that VASP's r²SCAN+rVV10 gave after the learned potential's quench.", "known_error": "It was about 4% under the measured density in 32 chalcogenide glasses and films.", "g_per_cm3": 3.6}, "thermal_conductivity": {"method": "Calculated by the harmonic theory of Allen and Feldman, in r²SCAN+rVV10 without spin, by our plane-wave PAW DFT code. That relaxed the cell's atoms again at its volume, to 0.003 eV/Å, and found its force constants by perturbation theory, at 300 eV and Γ. They were interpolated to 4×4×4 wavevectors, with the long-ranged forces of the Born charges. A mode's diffusivity sums its couplings to the others by the heat flux, and we gave that sum's delta function a Gaussian's standard deviation of 0.4 meV, which is four spacings of the lower half of the modes. The modes have Bose–Einstein statistics, and the structure is frozen at every temperature. Anharmonicity, the long free paths of sound waves, any electrons' heat and a film's interfaces are left out.", "known_error": "It usually reads low, and it failed its check on changes. For about 35 chalcogenide glasses and films at room temperature, it gave a median of about 0.75 of the measured value, and 0.6 to 1.15 for eight in ten. Most bulk selenides read about 0.7, as did Ge₂Sb₂Te₅, the best-measured film, while one laboratory's films and two Te-rich glasses mostly read high. It followed the changes among bulk Ge–Ga–Se glasses, but among like tellurides it did worse than assuming none. Other temperatures are unchecked, and many such glasses soften or crystallise below 600 K.", "at_300_k_w_per_m_k": 0.124, "along_x_y_and_z_at_300_k_w_per_m_k": [0.138, 0.136, 0.0986], "by_temperature_w_per_m_k": {"100 K": 0.115, "150 K": 0.12, "200 K": 0.122, "250 K": 0.123, "300 K": 0.124, "400 K": 0.125, "500 K": 0.125, "600 K": 0.125}}, "dielectric_response": {"method": "Perturbation theory in r²SCAN+rVV10 by our DFT code, on one shifted k-point, with the ions' part from the harmonic modes at Γ. One soft mode can dominate that part in a cell.", "known_error": "These weren't checked against measurements, and defect levels in a quenched cell's gap can inflate them. In 99 chalcogenide cells the electronic constant was a median 6% above that of a method in VASP, and the static one 9%.", "electronic_dielectric_constant": 5.95, "static_dielectric_constant": 6.93, "mean_born_charges_e": {"Ge": 2.38, "S": -0.59, "Se": -0.11}}, "run_times": ["r²SCAN+rVV10 relaxation, perturbation theory with a field and Allen–Feldman sums in our DFT code (100 atoms): 1,013 s on 16 vCPUs (AMD EPYC)."]}